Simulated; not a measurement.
{"formula": "SrNb8O14", "space_group": "Pbam", "property": "Seebeck coefficient against doping and temperature", "of": {"carriers": "electrons"}, "method": {"name": "Boltzmann equation at a constant relaxation time, on r²SCAN's bands with spin–orbit coupling", "program": "The DFT code and BoltzTraP2 26.3.1", "known_error": "In our tests on 18 doped crystals with gaps under 1 eV in r²SCAN, it missed 76 measured coefficients by 24 μV/K in the median, and nine in ten by under 100. Our checks add no k-points between the lines that a note describes, so a value can occasionally be off by several times what they show, above all where many bands cross near an edge, as in a supercell."}, "notes": ["The undoped values hang on the gap, and the coefficient above all on the assumption that electrons and holes have the same relaxation time.", "Each mass is that of one parabolic band with as many electrons and the same conductivity or Seebeck coefficient. Those are of the electrons alone, and count the undoped crystal's own among them.", "The values without an axis are for grains of all orientations side by side.", "While one sign of carrier conducts, the coefficient depends on how the relaxation time changes with energy, and not on its length. The second set of values has scattering in proportion to the density of states, which in doped crystals missed measurements by more, nearly always falling short, and sometimes had the wrong sign.", "The highest power factor is sought among the dopings of 10¹⁷ to 10²¹ per cm³ that give the coefficient the carriers' own sign, and leave the Fermi level within 0.5 eV of the gap.", "Doping only moves the Fermi level in the static crystal's bands, which is crude at 10²¹ per cm³. Phonon drag and polarons are left out, and whether the crystal can be so doped or so heated isn't calculated."], "caution": "Some of these results are doubtful; see the notes after them.", "values": {"net_doping_per_cm3": [1e+18, 1e+19, 1e+20, 1e+21], "seebeck_coefficient_microvolt_per_K": {"300 K": [-596, -405, -208, -46], "600 K": [-268, -319, -268, -84], "900 K": [-214, -221, -241, -110]}, "seebeck_coefficient_with_scattering_by_density_of_states_microvolt_per_K": {"300 K": [-583, -387, -190, -30], "600 K": [-390, -376, -246, -66], "900 K": [-284, -281, -248, -91]}, "seebeck_coefficient_by_axis_microvolt_per_K": {"a": {"300 K": [-597, -408, -211, -26], "600 K": [-237, -296, -257, -57], "900 K": [-179, -186, -217, -90]}, "b": {"300 K": [-582, -407, -209, null], "600 K": [null, null, -251, null], "900 K": [null, null, -139, null]}, "c": {"300 K": [-598, -403, -208, -53], "600 K": [-385, -388, -275, -93], "900 K": [-293, -293, -272, -118]}}, "conductivity_over_relaxation_time_1e18_per_ohm_m_s": {"300 K": [0.018, 0.18, 1.8, 19], "600 K": [0.3, 0.38, 1.9, 18], "900 K": [1.6, 1.7, 2.6, 17]}, "conductivity_over_relaxation_time_by_axis_1e18_per_ohm_m_s": {"a": {"300 K": [0.01, 0.1, 1.1, 11], "600 K": [0.18, 0.23, 1.1, 9.0], "900 K": [0.89, 0.93, 1.4, 7.8]}, "b": {"300 K": [0.008, 0.079, 0.82, null], "600 K": [0.2, 0.21, 0.84, null], "900 K": [0.97, 0.98, 1.2, null]}, "c": {"300 K": [0.035, 0.35, 3.6, 39], "600 K": [0.52, 0.71, 3.8, 38], "900 K": [2.9, 3.1, 5.2, 36]}}, "undoped_seebeck_coefficient_microvolt_per_K": {"300 K": -352, "600 K": -260, "900 K": -214}, "undoped_seebeck_coefficient_with_scattering_by_density_of_states_microvolt_per_K": {"300 K": -696, "600 K": -391, "900 K": -284}, "undoped_seebeck_coefficient_by_axis_microvolt_per_K": {"a": {"300 K": -282, "600 K": -227, "900 K": -178}, "b": {"300 K": null, "600 K": null, "900 K": null}, "c": {"300 K": -611, "600 K": -384, "900 K": -293}}, "undoped_conductivity_over_relaxation_time_1e18_per_ohm_m_s": {"300 K": 0.0025, "600 K": 0.29, "900 K": 1.6}, "undoped_conductivity_over_relaxation_time_by_axis_1e18_per_ohm_m_s": {"a": {"300 K": 0.0016, "600 K": 0.17, "900 K": 0.89}, "b": {"300 K": 0.0019, "600 K": 0.2, "900 K": 0.97}, "c": {"300 K": 0.0041, "600 K": 0.51, "900 K": 2.9}}, "undoped_carriers_of_each_sign_per_cm3": {"300 K": 1.1e+17, "600 K": 1.3e+19, "900 K": 7.5e+19}, "fermi_level_above_the_conduction_band_bottom_eV": {"300 K": [-0.12, -0.06, 0.01, 0.17], "600 K": [-0.15, -0.13, -0.04, 0.16], "900 K": [-0.13, -0.12, -0.08, 0.15]}, "conductivity_mass_in_electron_masses": {"300 K": [1.6, 1.6, 1.5, 1.5], "600 K": [1.5, 1.5, 1.5, 1.6], "900 K": [1.6, 1.6, 1.6, 1.7]}, "seebeck_mass_in_electron_masses": {"300 K": [2.3, 2.3, 2.2, 1.5], "600 K": [1.9, 1.9, 1.9, 1.5], "900 K": [1.7, 1.7, 1.6, 1.4]}, "highest_power_factor_over_relaxation_time_1e10_W_per_m_K2_s": {"300 K": 8.7, "600 K": 18, "900 K": 24}, "doping_at_that_power_factor_per_cm3": {"300 K": 2e+20, "600 K": 4e+20, "900 K": 5e+20}, "seebeck_coefficient_at_that_power_factor_microvolt_per_K": {"300 K": -147, "600 K": -165, "900 K": -168}, "gap_of_these_bands_eV": 0.4}, "structure": {"cell": {"a": 9.255, "b": 10.281, "c": 5.949}, "sites": [["Sr", "2a", 0, 0, 0], ["Nb", "4g", 0.1195, 0.335, 0], ["Nb", "4h", 0.117, 0.8371, 0.5], ["Nb", "8i", 0.1253, 0.5767, 0.2313], ["O", "2b", 0, 0, 0.5], ["O", "2d", 0, 0.5, 0.5], ["O", "4g", 0.2365, 0.1514, 0], ["O", "4h", 0.233, 0.6802, 0.5], ["O", "8i", 0.0057, 0.7537, 0.2466], ["O", "8i", 0.2393, 0.9136, 0.2468]], "relaxed_in": "r²SCAN", "starting_structure": "a measured one from the Crystallography Open Database"}, "ground_state": {"method": "r²SCAN", "program": "dft", "energy_above_hull_meV_per_atom": 0, "magnetic_order": "none"}, "notes_on_the_results": {"notes": ["The undoped crystal's own electrons and holes change the coefficient by 10 μV/K or more up to 10¹⁹ per cm³ at 600 K and up to 10²⁰ at 900 K, and the second set's often at heavier doping and lower temperature too. Those values hang on the gap, and on giving electrons and holes the same relaxation time. r²SCAN usually makes a gap too narrow. HSE06 gives these bands a gap of 0.92 eV.", "The bands have a gap of 0.40 eV, against a gap of 0.41 eV without spin–orbit coupling.", "Within 0.3 eV of their bottom, the conduction bands have minima at Γ (one valley).", "The sums count the calculated bands' states within 1.2 eV of the band edges, with BoltzTraP2's limit on the Fermi function's argument (fd._FD_XMAX) set to 60. For the second set, our script finds the mean squared velocity at each energy in bins of 0.005 meV, on up to eight randomly shifted k-meshes.", "BoltzTraP2 interpolated the bands from 248 k-points that symmetry leaves distinct, and misses further points near the edges by about 1 meV. The crystal's lattice planes lie up to 10.3 Å apart, so each k-point near a band edge was put on a line of 12 across the zone, at right angles to those planes. As a check, the sums were repeated with lines of half as many, and with a Fourier series that is smoother from one line to the next, each time with other random shifts. That changes the given tables of Seebeck coefficients and conductivities by 5% or less, with a coefficient's size taken as at least 86 μV/K and at most 500. Any that it changes by over 5%, or doesn't give, is null, as is an axis's coefficient wherever its conductivity is. So is any mass or power factor that rests on one, or itself changes by over 10%, or whose best doping isn't settled.", "The remaining notes are on the crystal's structure and ground state.", "In r²SCAN, a gap as narrow as this crystal's is often half the real one, or less."]}, "run_times": {"this_property": ["r²SCAN+SOC single point with band energies, 3 runs (46 atoms, 54 k-points): from 86 s (bands at 20 k-points) to 4.3 min (bands at 84 k-points) on 16 vCPUs (AMD EPYC), summing to 7.2 min.", "r²SCAN+SOC single point with band energies, 2 runs (46 atoms, 54 k-points): 6.9 min (bands at 76 k-points) and 9.1 min (bands at 77 k-points) on 16 vCPUs (Intel Xeon).", "BoltzTraP2, band interpolation and Boltzmann transport, 3 runs (46 atoms, 22 bands): from 11 s (248 irreducible k-points) to 12 s (153 irreducible k-points) on 4 vCPUs (AMD EPYC), summing to 35 s.", "BoltzTraP2, band interpolation and search for valleys (46 atoms, 22 bands, 101 irreducible k-points): 3 s on 4 vCPUs (AMD EPYC).", "Together these used 6.2 vCPU-hours."]}}